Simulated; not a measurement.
{"step": "CH* → C* + H*", "covered_by": "N*, 17 in the cell, or 14.6 a nm²", "face": "Al₃Sc(111)", "about": "Part of a network of reactions for the thermal atomic layer deposition of Al3Sc on itself. The slab was cut from the crystal at rev-vdW-DF2's lattice (a = 4.094 Å), and is 7.3 Å thick, with its lowest 50% of atoms held and Al and Sc outermost. In rev-vdW-DF2 it had the lowest surface energy of 9 endings of 5 low-index faces that aren't polar, each in its smallest cell, at chemical potentials midway between those of the film's equilibria with its two neighbouring solids. In rev-vdW-DF2's tests of this slab with Cl, CO and an adatom, a finer k-mesh than the energies' moved an energy of adsorption by up to 0.03 eV (2.3%), a wider cell (where the site was the same) by 0.04 eV (2.8%), and more held layers by 0.11 eV (7.6%), where the percentages are of those energies' mean size.", "method": "Plane-wave PAW DFT in our DFT code. rev-vdW-DF2 made the structures and vibrations, from starts that learned potentials proposed, and r²SCAN+rVV10, optB88-vdW and RPBE are single points on those structures. optB88-vdW is close kin to rev-vdW-DF2, so their agreement shows little. RPBE has no dispersion, so it binds large fragments too weakly, to the slab and to each other. A star marks what is adsorbed. Energies are electronic, with no zero-point energy unless they say so. PET-MAD ran with D3 dispersion. The slab is Al48Sc16, with its lowest 32 atoms held, in a cell of 1.16 nm² by 22.5 Å, with a dipole correction. Its k-mesh is 2×2 shifted for structures and 3×3 shifted for energies, which are extrapolated from a Gaussian smearing of 0.2 eV. Each energy had a search for lower electronic states. rev-vdW-DF2's also tested for a magnet, and the other methods have spin only where it found one. In a bond or a structure the slab's atoms are marked (s) and the layer's (l), and z is from the slab's highest atom under the layer alone. Atoms count as bonded within 1.22 times the sum of their covalent radii plus 0.1 Å, and hollows of different stacking aren't told apart. Wavenumbers are with the slab held still, so by the reduced mass the stretch of a bond to one of its atoms is too low, by up to about half where that atom is much the lighter. The layer is held still too, so the stretch of a heavy atom's bond to one of its light atoms can be several times too low. The layer's copies are spectators, and whatever the equation names is added to them. Every structure has that same count, which stay whole on the slab but are arranged anew, and its energy is taken against the layer alone, as its own search arranged it, which needn't be the lowest way. What is added can squeeze the spectators into the rest of a small cell, which can cost more than on a wide face at this coverage. Only a metal atom that is added, bare or in a complex, may bond to spectators, and not if one of its ligands is their like. Any other bond to one counts as another species, and so as another step. Whether such a layer would form, or last at a process's temperature, isn't tested here. Each reactant and product is at its lowest found, in a cell of its own with the whole layer.", "the_layer_alone_in_rev-vdW-DF2": {"copies_by_their_bonds": {"N to 3 Al and 1 Sc": 6, "N to 2 Al and 1 Sc": 6, "N to 3 Al and 2 Sc": 4, "N to 3 Al": 1}, "copies_under_a_slab_atom": 8, "it_rebuilds_the_face": "It moves atoms of the slab by up to about 1.7 Å."}, "search": "The learned potential PET-MAD began 18 scans and 40 guesses with the bonds half made, tried tops in 112 further arrangements of the spectators, and refined the lowest. DFT tried 1 of its lowest paths, and a lower one may exist. Moves between sites, of the spectators too, are taken to be faster than the step.", "known_errors": ["Against 15 barriers of small molecules on Ru, Rh, Ir and NiAl, derived from measurements (three are those of functionals that match molecular beams, one of them RPBE), the mean absolute error was 0.41 eV (46% of the mean size) in rev-vdW-DF2, 0.50 (55%) in r²SCAN+rVV10, 0.35 (39%) in optB88-vdW and 0.16 (18%) in RPBE. On average rev-vdW-DF2 put the 7 from the gas 0.56 eV (77%) too low, the 5 splittings on the surface 0.29 eV (31%) too low and the 3 recombinations 0.28 eV (22%) too high. In rev-vdW-DF2, 29 differences between them of over 0.2 eV (0.87 on average) were 58% off, and 86% had the right sign. So rev-vdW-DF2 missed our pass mark (0.2 eV and 25%, with differences under 50% off and 85% right in sign). RPBE met it. Trends between faces are barely tested. No measured case had a halogen, a precursor or a large ligand, or was on Mo or a silicide.", "That check is of clean faces. Among spectators only two values were checked, water's binding among O on Ru and CO's barrier to burning among O on Rh (with 0.44 of a layer, against the measured 0.5), and the mean absolute error was 0.18 eV (20% of the mean size) in rev-vdW-DF2, 0.33 (37%) in r²SCAN+rVV10, 0.18 (21%) in optB88-vdW and 0.27 (30%) in RPBE. These are too few for a pass.", "A lower arrangement may exist. A fragment that is no step's reactant has seldom had such a start.", "Of 161 random states and tops on covered faces, a search twice as long from another seed found one lower by over 0.1 eV for 29 (18%), by 1.12 eV at most, and only a higher one for 25. It found one for 1 of the 2 that had none.", "In 14 random cases with no spin in the narrower cells, VASP's r²SCAN+rVV10 gave the saddles' heights over their two ends within 0.008 eV of this program's on average (1.0% of their mean size), and 0.04 eV at worst."], "outcome": "The top is a saddle that was converged on DFT's forces, with a negative curvature along its mode. DFT relaxations from its two sides gave the structures before and after it. Those could stop at 0.05 eV/Å, so either may be a shelf and no true minimum.", "top_above_the_reactants_eV": {"covered": {"rev-vdW-DF2": 1.86, "r²SCAN+rVV10": 1.97, "optB88-vdW": 1.9, "RPBE": 2.15, "range": "0.29 eV, 15% of their mean size (0.11 eV without RPBE)"}, "clean": {"rev-vdW-DF2": 1.44, "r²SCAN+rVV10": 1.56, "optB88-vdW": 1.45, "RPBE": 1.54}}, "top_above_the_products_eV": {"covered": {"rev-vdW-DF2": 2.85, "r²SCAN+rVV10": 2.94, "optB88-vdW": 2.88, "RPBE": 3.21, "range": "0.36 eV, 12% of their mean size (0.09 eV without RPBE)"}, "clean": {"rev-vdW-DF2": 1.85, "r²SCAN+rVV10": 1.87, "optB88-vdW": 1.85, "RPBE": 1.74}}, "reaction_energy_eV": {"covered": {"rev-vdW-DF2": -0.98, "r²SCAN+rVV10": -0.97, "optB88-vdW": -0.98, "RPBE": -1.06, "range": "0.09 eV, 9% of their mean size (0.01 eV without RPBE)", "signs": "agree"}, "clean": {"rev-vdW-DF2": -0.41, "r²SCAN+rVV10": -0.31, "optB88-vdW": -0.4, "RPBE": -0.2}}, "rise_of_the_top_from_the_clean_face_eV": {"rev-vdW-DF2": -0.11, "r²SCAN+rVV10": -0.12, "optB88-vdW": -0.2, "RPBE": -0.19, "range": "0.09 eV, 58% of their mean size (0.09 eV without RPBE)", "signs": "agree"}, "rates": {"about": "By transition-state theory, at kT/h over the highest in free energy of the top and the two sides, with no tunnelling, diffusion or count of equivalent paths. Where two fragments meet, a constant is per site, and is to be multiplied by both coverages. The adsorbate's atoms vibrate harmonically on a rigid slab, with imaginary modes and those under 50 cm⁻¹ raised to that, which understates the entropy of what is loosely bound. They leave out the layer's own vibrations and the entropy of its arrangements.", "°C": [200, 300, 400], "forward": {"rev-vdW-DF2_zero_point_change_to_the_top_eV": -0.16, "rev-vdW-DF2_prefactor_over_the_top_at_300_°C_per_s": "1.1e+13", "log10_rate_constant_per_s": {"rev-vdW-DF2": [-5.1, -1.9, 0.4], "r²SCAN+rVV10": [-6.3, -2.8, -0.4], "optB88-vdW": [-5.5, -2.2, 0.1], "RPBE": [-8.2, -4.4, -1.8], "range": [3.1, 2.5, 2.2], "range_without_RPBE": [1.2, 0.9, 0.8]}}, "backward": {"rev-vdW-DF2_zero_point_change_to_the_top_eV": -0.08, "rev-vdW-DF2_prefactor_over_the_top_at_300_°C_per_s": "1.3e+13", "log10_rate_constant_per_s": {"rev-vdW-DF2": [-16.4, -11.2, -7.5], "r²SCAN+rVV10": [-17.4, -12.0, -8.2], "optB88-vdW": [-16.8, -11.5, -7.8], "RPBE": [-20.3, -14.4, -10.3], "range": [3.9, 3.2, 2.8], "range_without_RPBE": [1.0, 0.8, 0.7]}}}, "in_rev-vdW-DF2": {"apart": {"CH*": "C to 2 Al and 1 Sc", "C*": "C to 3 Al and 3 Sc", "H*": "H to 2 Al"}, "along_the_path": {"before": {"eV_against_the_top_on_the_structures_mesh": -0.61, "parting_C1–H2_Å": 1.14, "bonded": "C to 3 Al and 1 Sc"}, "top": {"eV_against_the_top_on_the_structures_mesh": 0.0, "parting_C1–H2_Å": 1.65, "bonded": "C to 3 Al and 1 Sc; H to 1 Al and 1 Sc"}, "after": {"eV_against_the_top_on_the_structures_mesh": -0.35, "parting_C1–H2_Å": 2.56, "bonded": "C to 3 Al and 1 Sc; H to 1 Al and 1 Sc"}}, "at_the_top": {"bonds_to_the_slab_Å": {"C1–Al(s)": [1.92, 1.96, 2.07], "C1–Sc(s)": [2.25], "H2–Al(s)": [2.03], "H2–Sc(s)": [2.26]}, "bader_charge_e": -2.85, "bader_charges_e": {"C1": -2.39, "H2": -0.47}, "work_function_eV": {"the_layer_alone": 4.27, "with_it": 3.95}, "wavenumbers_cm-1": "1019i 281 632 720 783 923", "to_the_nearest_spectators_Å": ["C1–N(l) 2.87", "C1–N(l) 2.94", "C1–N(l) 3.34"], "structure_Å": "C1 0.00 0.00 -0.53; H2 0.39 -0.08 -2.14; Sc(s) -1.08 1.59 -1.70; Al(s) 1.68 0.97 -0.82; Al(s) -1.74 -1.12 -0.54; Al(s) 0.61 -1.70 0.13; Al(s) 0.84 0.35 -4.06; N(l) -0.67 -2.79 -0.68; N(l) -2.21 -0.58 -2.38; N(l) 2.26 -2.32 0.27"}}, "doubts": ["Some of these results are doubtful; see the notes after them."], "notes_on_the_results": {"doubts": ["CH*, with the layer, moves an atom of the slab by about 2.21 Å, so it doesn't simply lie on the face as that was cut.", "C*, with the layer, moves an atom of the slab by about 2.2 Å, so it doesn't simply lie on the face as that was cut.", "C* on the clean face has an atom of C sunk below the slab's outer ones, and lies 0.60 eV in rev-vdW-DF2 under its lowest pose without that. Sites under a face weren't sought, so another face's or fragment's may have been missed.", "H*, with the layer, moves an atom of the slab by about 2.26 Å, so it doesn't simply lie on the face as that was cut.", "The top, with the layer, moves an atom of the slab by about 1.88 Å, so it doesn't simply lie on the face as that was cut.", "The top is taken against the reactant's rearranged layer too."]}, "run_times": ["a search for a fragment's layers with the learned potential PET-MAD (84 atoms): 2,096 s on 16 vCPUs (AMD EPYC).", "anneals by molecular dynamics, and relaxations with a learned potential, and not DFT (81 atoms): 100 s on one shared H100.", "relaxations with a learned potential, and not DFT (81 atoms): 1 s on one shared H100.", "rev-vdW-DF2 relaxation of a slab in our DFT code, 5 runs (81 atoms): 45 to 79 s each on 16 vCPUs (AMD EPYC).", "rev-vdW-DF2 single point on a slab in our DFT code, with a search for lower electronic states, 5 runs (81 to 83 atoms): 20 to 385 s each on 16 vCPUs (AMD EPYC, Intel Xeon).", "a search for a fragment's poses with the learned potential PET-MAD (66 atoms): 103 s on 16 vCPUs (AMD EPYC).", "a search for a step's saddles with the learned potential PET-MAD, 2 runs (66 to 83 atoms): 547 to 770 s each on 16 vCPUs (AMD EPYC).", "a search for a fragment's poses among spectators with the learned potential PET-MAD (83 atoms): 359 s on 16 vCPUs (Intel Xeon).", "rev-vdW-DF2 search for a saddle and its ends in our DFT code, with the learned potential PET-MAD choosing the steps (83 atoms): 516 s on 16 vCPUs (Intel Xeon).", "r²SCAN+rVV10 single point on a slab in our DFT code, with a search for lower electronic states, 3 runs (81 to 83 atoms): 68 to 93 s each on 16 vCPUs (AMD EPYC).", "optB88-vdW single point on a slab in our DFT code, with a search for lower electronic states, 3 runs (81 to 83 atoms): 36 to 52 s each on 16 vCPUs (AMD EPYC).", "RPBE single point on a slab in our DFT code, with a search for lower electronic states, 3 runs (81 to 83 atoms): 23 to 43 s each on 16 vCPUs (AMD EPYC, Intel Xeon).", "rev-vdW-DF2 force constants of an adsorbate by finite differences in our DFT code (83 atoms): 111 s on 16 vCPUs (AMD EPYC)."]}